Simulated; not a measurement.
{"reaction": "Co(CO)2(NO)(SMe2) → Co(CO)2(NO) + Me2S", "what": "Loss of SMe2 from dicarbonyl(dimethyl sulfide)(nitrosyl)cobalt as a neutral molecule, in the gas", "ligands": {"CO": "carbonyl", "NO": "nitrosyl", "SMe2": "dimethyl sulfide"}, "about": "Each species is calculated as one uncharged molecule in vacuum, in its lowest form found, whatever its form in a real solid, liquid or vapour. Molecules are chosen to fill series, and some have never been made.", "series": ["Loss of L from Co(CO)2(NO)L as a neutral molecule, in the gas"], "method": {"program": "The DFT code, in Gaussian basis sets, with all electrons and scalar relativity (X2C).", "structures": "Shapes, conformers and spins were searched with the learned potential OrbMol-v2. The lowest few of each spin were then relaxed in PBE0-D3(BJ), which also gave the harmonic vibrations. That used x2c-TZVPPall on C and H, and the energies' basis on other atoms.", "energies": "Single points on those structures, each with a search for lower electronic states, in x2c-TZVPPall (quadruple zeta from K on) with added diffuse functions, and with no counterpoise correction. Open shells are unrestricted, and so is a singlet where that lowers it. Each species has the spin that is lowest in ωB97M-V, which is the main method. ωB97M(2) is a double hybrid. Its second-order term can fail badly for a partly filled d shell, above all in the first row.", "thermal_terms": "An ideal gas at 1 bar, of rigid rotors with PBE0-D3(BJ)'s unscaled harmonic vibrations. The entropy of modes under about 100 cm⁻¹ is damped by Grimme's formula. Only one conformer counts, so entropies and free energies of floppy molecules are rough. All the methods share these terms, and the spin–orbit shift.", "charges_and_bond_orders": "Intrinsic charges and spin populations come from the DFT code's own form of intrinsic atomic orbitals, and bond orders are Wiberg–Mayer indices in similar orbitals.", "spin_orbit_coupling": "Only degenerate radicals' first-order lowering is counted, from their PBE0 orbitals, or for a free atom from the DFT code's built-in PBE atom."}, "check_against_measurements": "On 25 measured binding enthalpies of neutral ligands (mostly CO on transition metals, and amines and ethers on group 13), ωB97M-V is off by a mean of 13 kJ/mol (12%), and misses the marks that were set beforehand. Its changes between like molecules are 52% off, and 23 of the 27 clear ones have the right sign. The other methods' mean errors are PBE0-D3(BJ) 14% (a miss), r²SCAN-D4 17% (a miss), ωB97M(2) 27% (a miss), CCSD(T) 9.9% on 18. CCSD(T)'s leaves out 2 cases with a free Cu atom or opposed spins, withheld by a rule made after this check showed that such values can be far off.", "check_of_the_search": "Of 139 random reactions that were searched again, with 2.5 times the effort and other random starts, 0 of 263 species and 2 of 32 saddles came out over 4 kJ/mol lower. The largest fall in a barrier was 41 kJ/mol (13%). The reaction enthalpies moved by a mean of 0.1 kJ/mol (0.04%). That leaves out 1 whose repeat hadn't ended.", "doubts": ["Some of these results are doubtful; see the notes after them."], "products_less_reactants": {"enthalpy_at_298_K_kJ_per_mol": {"ωB97M-V": 101.2, "PBE0-D3(BJ)": 112.8, "r²SCAN-D4": 138.9, "ωB97M(2)": 173.8}, "agreement": "The 4 values agree on its sign. They span 73 kJ/mol, or 72% of ωB97M-V's.", "no_value": {"CCSD(T)": "A species has opposed spins, which this run wasn't set up to hold."}, "its_parts_kJ_per_mol": {"ωB97M-V electronic energy": 108.1, "spin–orbit shift": 0.0, "PBE0-D3(BJ) zero-point energy": -6.8, "heating to 298 K": -0.2}, "PBE0-D3(BJ)_entropy_at_298_K_J_per_mol_K": 165, "ωB97M-V_Gibbs_energy_at_1_bar_kJ_per_mol": {"298 K": 52, "500 K": 16, "700 K": -19}, "D3(BJ)_dispersion's_part_of_PBE0's_value_kJ_per_mol": 17.6}, "the_broken_bond_in_PBE0-D3(BJ)": {"ligand": "SMe2", "distances_Å": {"Co–S": 2.281}, "bond_order": 0.27, "relaxed_force_constant_N_per_m": 95, "ligand's_intrinsic_charge_e": 0.17, "ligand's_Bader_charge_e": 0.14, "electronic_energy_to_part_the_unrelaxed_fragments_kJ_per_mol": 128, "their_relaxation_afterwards_kJ_per_mol": {"the rest": -8, "the ligand": 0}}, "ceilings_on_the_rate": {"method": "A rough ceiling, as no path was searched: the equilibrium constant, times the rate at which the two products would rejoin if every collision of hard spheres 5 Å across did so, and at most kT/h. A barrier to rejoining, a change of spin or the need to line up makes the real rate lower, perhaps by powers of ten. It's the forward rate alone, in the high-pressure limit, so a small molecule at a reactor's pressure can be far slower, and a surface far faster. The rates aren't checked against measurements, and an error of 10 kJ/mol changes one 8-fold at 300 °C. The methods share their entropies, whose error can be tenfold too, and isn't in the spread.", "200 °C": {"log10_of_the_rate_per_s": {"ωB97M-V": 7.4, "PBE0-D3(BJ)": 6.1, "r²SCAN-D4": 3.3, "ωB97M(2)": -0.6}, "spread_across_methods_in_powers_of_ten": 8.0, "in_ωB97M-V": {"set_by": "the products' parting", "ΔH_kJ_per_mol": 99, "log10_of_the_prefactor_of_exp(−ΔH/RT)_per_s": 18.3}}, "300 °C": {"log10_of_the_rate_per_s": {"ωB97M-V": 9.4, "PBE0-D3(BJ)": 8.3, "r²SCAN-D4": 6.0, "ωB97M(2)": 2.8}, "spread_across_methods_in_powers_of_ten": 6.6, "in_ωB97M-V": {"set_by": "the products' parting", "ΔH_kJ_per_mol": 97, "log10_of_the_prefactor_of_exp(−ΔH/RT)_per_s": 18.3}}, "400 °C": {"log10_of_the_rate_per_s": {"ωB97M-V": 10.8, "PBE0-D3(BJ)": 9.9, "r²SCAN-D4": 7.8, "ωB97M(2)": 5.1}, "spread_across_methods_in_powers_of_ten": 5.6, "in_ωB97M-V": {"set_by": "the products' parting", "ΔH_kJ_per_mol": 96, "log10_of_the_prefactor_of_exp(−ΔH/RT)_per_s": 18.2}}}, "species": [{"species": "Co(CO)2(NO)(SMe2)", "name": "dicarbonyl(dimethyl sulfide)(nitrosyl)cobalt", "formula": "C4H6CoNO3S", "spin": "singlet", "⟨S²⟩_in_ωB97M-V": 0.842, "starts_relaxed": {"by the learned potential": 24, "by DFT, until clearly higher": 3}, "in_PBE0-D3(BJ)": {"bonds_to_the_centre": [{"ligand": "CO", "count": 2, "distances_Å": {"Co–C": 1.791}, "bond_order": 0.75, "relaxed_force_constant_N_per_m": 244, "ligand's_intrinsic_charge_e": -0.22}, {"ligand": "NO", "count": 1, "distances_Å": {"Co–N": 1.671}, "bond_order": 0.97, "relaxed_force_constant_N_per_m": 299, "ligand's_intrinsic_charge_e": -0.39}, {"ligand": "SMe2", "count": 1, "distances_Å": {"Co–S": 2.281}, "bond_order": 0.27, "relaxed_force_constant_N_per_m": 95, "ligand's_intrinsic_charge_e": 0.17}], "angles_degrees": {"C–Co–C": [102], "C–Co–N": [119], "C–Co–S": [100, 101], "N–Co–S": [113]}, "centre's_charge_e": {"intrinsic": 0.65, "Bader": 0.7}, "centre's_intrinsic_spin_population": 1.14, "dipole_moment_D": 4.45, "highest_filled_level_eV": -6.14, "orbital_gap_eV": 4.74, "zero_point_energy_kJ_per_mol": 266.7, "entropy_at_298_K_J_per_mol_K": 488, "strongest_harmonic_infrared_bands_[cm⁻¹,km/mol]": [[402, 38], [487, 39], [1863, 995], [2095, 1071], [2140, 664]], "atoms_Å": "Co 0.000 0.000 0.000; C -0.733 -1.547 0.528; O -1.154 -2.549 0.868; C -0.055 -0.142 -1.787; O -0.045 -0.257 -2.920; N 1.412 0.522 0.724; O 2.418 0.857 1.208; C -1.035 3.071 0.180; S -1.742 1.428 0.355; C -2.028 1.420 2.128; H -1.775 3.823 0.456; H -0.766 3.194 -0.867; H -0.141 3.167 0.794; H -2.441 0.445 2.381; H -2.747 2.196 2.390; H -1.092 1.565 2.666"}}, {"species": "Co(CO)2(NO)", "name": "dicarbonyl(nitrosyl)cobalt", "formula": "C2CoNO3", "spin": "singlet", "⟨S²⟩_in_ωB97M-V": 1.048, "starts_relaxed": {"by the learned potential": 16, "by DFT, until clearly higher": 6}, "in_PBE0-D3(BJ)": {"bonds_to_the_centre": [{"ligand": "CO", "count": 2, "distances_Å": {"Co–C": 1.808}, "bond_order": 0.74, "relaxed_force_constant_N_per_m": 226, "ligand's_intrinsic_charge_e": -0.16}, {"ligand": "NO", "count": 1, "distances_Å": {"Co–N": 1.682}, "bond_order": 0.94, "relaxed_force_constant_N_per_m": 304, "ligand's_intrinsic_charge_e": -0.35}], "angles_degrees": {"C–Co–C": [108], "C–Co–N": [121]}, "centre's_charge_e": {"intrinsic": 0.67, "Bader": 0.75}, "centre's_intrinsic_spin_population": 1.34, "dipole_moment_D": 1.57, "highest_filled_level_eV": -6.55, "orbital_gap_eV": 3.68, "zero_point_energy_kJ_per_mol": 61.1, "entropy_at_298_K_J_per_mol_K": 370, "strongest_harmonic_infrared_bands_[cm⁻¹,km/mol]": [[396, 42], [469, 74], [1877, 1024], [2114, 1407], [2177, 461]], "atoms_Å": "Co 0.000 0.000 0.000; C -0.309 1.130 -1.377; O -0.464 1.918 -2.178; C 1.664 -0.680 -0.195; O 2.744 -1.023 -0.256; N -0.623 0.320 1.529; O -0.992 0.613 2.592"}}, {"species": "Me2S", "name": "dimethyl sulfide", "formula": "C2H6S", "smiles": "CSC", "spin": "singlet"}], "notes_on_the_results": {"doubts": ["In ωB97M-V, Co(CO)2(NO)(SMe2) is a mixture of spins (⟨S²⟩ is 0.84, against 0.00 for a pure singlet), and its energy isn't corrected for that.", "The DFT code warned of Co(CO)2(NO)(SMe2) in r²SCAN-D4 (changed spin), so that method's value is less sure.", "In ωB97M-V, Co(CO)2(NO) is a mixture of spins (⟨S²⟩ is 1.05, against 0.00 for a pure singlet), and its energy isn't corrected for that.", "The DFT code warned of Co(CO)2(NO) in r²SCAN-D4 (changed spin), so that method's value is less sure."]}, "run_times": ["search over shapes, conformers and spins, with the learned potential OrbMol-v2, 3 runs (7 to 16 atoms): 14 to 130 s each on 4 vCPUs (AMD EPYC).", "PBE0-D3(BJ) relaxations and vibrations, in the DFT code (16 atoms): 1,530 s on 8 vCPUs (AMD EPYC).", "single points in four functionals, with PBE0's charges and bond orders, in the DFT code (16 atoms): 387 s on 8 vCPUs (AMD EPYC).", "PBE0-D3(BJ) relaxations and vibrations, in the DFT code, 2 runs (7 to 9 atoms): 12 to 2,019 s each on 4 vCPUs (AMD EPYC).", "single points in four functionals, with PBE0's charges and bond orders, in the DFT code, 2 runs (7 to 9 atoms): 29 to 264 s each on 4 vCPUs (AMD EPYC).", "CCSD(T) in a triple-zeta basis, and MP2 in a quadruple-zeta one, in the DFT code, 2 runs (16 atoms): 2,533 to 3,169 s each on 16 vCPUs (AMD EPYC, Intel Xeon).", "CCSD(T) in a triple-zeta basis, and MP2 in a quadruple-zeta one, in the DFT code, 3 runs (7 to 9 atoms): 10 to 324 s each on 8 vCPUs (AMD EPYC).", "PBE0-D3(BJ) single points of the two unrelaxed fragments, in the DFT code (7 atoms): 57 s on 4 vCPUs (AMD EPYC)."]}